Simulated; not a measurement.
{"formula": "C4H14Cl2N2O6Zn", "space_group": "C2/c", "property": "orbital make-up of the electronic states", "method": {"name": "r²SCAN+rVV10, with Löwdin's projections of the states", "program": "our DFT code", "known_error": "In our tests on 61 crystals, our DFT code and VASP agreed within 0.05 eV on a centre and 1 point on a share nine times in ten, but another choice of orbitals often changes a share by 10 to 60% of itself, and typically moves a centre by 0.1 eV, or by 0.3 for an early metal's d and 0.7 for a metal's p."}, "notes": ["Our DFT code projects the states on free atoms' orbitals, made orthogonal by Löwdin's method, and our own script averages over energy, so counts and shares are approximate.", "A shell's centre is the mean energy of the middle 80% of its filled states, over all its element's atoms, and its marks are the means around their 10% and 90% points. Its count includes its share of the bonds, so a formally empty shell has one too.", "What a shell has below the lowest energy that is counted, as in the 2s bands of N, O and F, is left out, so its count can be short.", "In our tests against measurement (in arXiv:1505.05245 and arXiv:2007.11150), r²SCAN put the d states of Zn and Cd 1.6 to 3.2 eV too high.", "Energies are from the valence-band top, and states are counted down to −12 eV, or −17 for Zn 3d. A shell may have gaps between its marks, so its centre is a mean and needn't be a level. Weight in a distant band can pull a mark far out, and the centre too.", "The shares of the highest filled and the lowest empty state are means over any states that are degenerate with them. Those within 0.3 eV can differ, since a flatter band nearby can outweigh that state.", "The rest of the states lies in shells that aren't named, such as most elements' outer s, or in no orbital, as between the atoms. Most metals' empty p shells aren't projected on, so their neighbours' counts and shares take in part of that weight.", "The remaining notes are on the crystal's structure and ground state.", "In a crystal of molecules, the gap in r²SCAN+rVV10 was typically 35 to 45% narrower than by G₀W₀ in our tests."], "structure": {"cell": {"a": 14.216, "b": 6.828, "c": 12.577, "beta": 118.3}, "sites": [["N", "8f", 0.157, 0.232, 0.131], ["H", "8f", 0.0042, 0.1881, -0.0152], ["H", "8f", 0.0216, 0.0987, 0.1255], ["H", "8f", 0.1772, 0.3307, 0.0838], ["H", "8f", 0.1878, 0.0963, 0.1254], ["H", "8f", 0.1943, 0.2759, 0.2214], ["H", "8f", 0.1909, 0.2387, 0.567], ["H", "8f", 0.2061, 0.3848, 0.3952], ["Zn", "4e", 0, 0.7182, 0.25], ["C", "8f", 0.0091, 0.4014, 0.3983], ["C", "8f", 0.0403, 0.2188, 0.0811], ["O", "8f", 0.0549, 0.4749, 0.6761], ["O", "8f", 0.1086, 0.4158, 0.4539], ["O", "8f", 0.2385, 0.1441, 0.6275], ["Cl", "8f", 0.1362, 0.0849, 0.8632]], "relaxed_in": "r²SCAN+rVV10", "starting_structure": "a measured one from the Crystallography Open Database"}, "values": {"filled_shells": {"N 2p": {"electrons_per_atom": 3.8, "centre_eV": -6.69, "lower_mark_eV": -8.2, "upper_mark_eV": -3.3}, "H 1s": {"electrons_per_atom": 0.5, "centre_eV": -5.96, "lower_mark_eV": -8.0, "upper_mark_eV": -3.1}, "Zn 3d": {"electrons_per_atom": 10.0, "centre_eV": -4.19, "lower_mark_eV": -5.1, "upper_mark_eV": -2.5}, "C 2p": {"electrons_per_atom": 2.3, "centre_eV": -5.21, "lower_mark_eV": -8.0, "upper_mark_eV": -2.1}, "O 2p": {"electrons_per_atom": 4.8, "centre_eV": -3.08, "lower_mark_eV": -7.1, "upper_mark_eV": -0.5}, "Cl 3p": {"electrons_per_atom": 5.7, "centre_eV": -0.75, "lower_mark_eV": -2.9, "upper_mark_eV": -0.1}}, "shares_within_0.3_eV_of_the_valence_band_top_percent": {"Cl 3p": 62, "O 2p": 26, "Zn 3d": 5, "C 2p": 4, "N 2p": 1, "H 1s": 1, "the rest": 1}, "shares_within_0.3_eV_of_the_conduction_band_bottom_percent": {"C 2p": 44, "O 2p": 32, "H 1s": 14, "Cl 3p": 1, "the rest": 9}, "shares_of_the_highest_filled_state_percent": {"Cl 3p": 91, "Zn 3d": 4, "O 2p": 3, "N 2p": 1, "the rest": 1}, "shares_of_the_lowest_empty_state_percent": {"C 2p": 42, "O 2p": 31, "H 1s": 16, "Cl 3p": 1, "the rest": 9}}, "ground_state": {"method": "r²SCAN+rVV10", "program": "our DFT code", "energy_above_hull_meV_per_atom": 77, "magnetic_order": "none"}, "notes_on_the_results": {"notes": ["The remaining notes are on the crystal's structure and ground state.", "Its volume ends 6% smaller than in the measured structure from which it began. The calculation leaves out thermal and zero-point expansion."]}, "run_times": {"this_property": ["Our DFT code, r²SCAN+rVV10 single point with density of states (58 atoms, 5×5×5 k-mesh, 10×10×10 k-mesh for the density of states): 1.9 min on 16 vCPUs (AMD EPYC)."]}}